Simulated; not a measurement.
{"property": "how strain changes a point defect's energies", "host": "fcc Pt", "formula": "Pt", "defect": "Ni on a site of Pt", "symbol": "Ni_Pt", "method": "Plane-wave PAW DFT, in a supercell of 108 sites with 6×6×6 k-points, Methfessel–Paxton smearing of 0.2 eV and the defect's own symmetry, at 0 K and without vibrations, dispersion or spin–orbit coupling. It started on that site and was rattled and relaxed, and no other site was searched. PBEsol relaxed the atoms to 0.005 eV/Å without strain, and to 0.01 at each strain of the series. r²SCAN and RPBE each moved the atoms again, without strain. Each method has its own lattice and elastic constants, and its cutoff's middle is 390 eV in PBEsol, 570 eV in r²SCAN and 390 eV in RPBE. Each relaxed cell was searched for lower electronic states of that symmetry. A strained one starts from the unstrained structure and magnetic order, so another form may come lower under strain. Dipoles come from the stress less the perfect supercell's, averaged over the defect's own symmetry.", "known_error": "On about 4×4×4 k-points the main method (PBEsol, or RPBE in Fe, Co and Ni) missed 63 measured volumes of solutes and vacancies in elemental metals by just over 25% of their mean size on average, with every clear sign right, which narrowly fails a mark that was set beforehand. It was worst in iron and for both vacancies that were checked, whose contractions came out about twice the measured ones. No compound was checked. The series' departures from straight lines depend on the k-mesh, and are unsure.", "definitions": "Strain and stress are positive in tension. The conventional cell's a lies along x and its b in the plane of x and y, and tensors are listed as xx, yy, zz, yz, xz and xy. The elastic dipole is minus the formation energy's slope in the strain, with the atoms' chemical potentials fixed. The relaxation volume is that energy's slope in the pressure, where 1 Å³ is 6.24 meV/GPa. It's the crystal's change of volume at a fixed number of sites. An atom's listed neighbours are only its nearest, and may leave out bonds that are over about a tenth longer. Under biaxial strain the crystal is a film on the named plane with a free face, and under uniaxial stress a bar along the named direction with free sides, both by linear elasticity.", "notes": ["r²SCAN has no value for the defect, since the perfect supercell fell into another electronic state."], "host_crystal": {"space_group": "Fm-3m", "a_b_c_Å": {"PBEsol": [3.918, 3.918, 3.918], "r²SCAN": [3.94, 3.94, 3.94], "RPBE": [3.992, 3.992, 3.992]}, "volume_per_atom_Å3": {"PBEsol": 15.03, "r²SCAN": 15.29, "RPBE": 15.91}, "bulk_modulus_GPa": {"PBEsol": 288, "r²SCAN": 272, "RPBE": 231}, "elastic_constants_in_PBEsol_GPa": {"C11": 359, "C12": 253, "C44": 76}}, "structure_in_PBEsol": {"point_group_within_0.04_Å": "m-3m", "in_words": "One Ni has 12 Pt at 2.73 Å, and lies on a site of Pt, which in the perfect crystal has 12 neighbours at a mean 2.77 Å. The largest moments, in μB, are 0.70 on Ni.", "nearest_atoms_Å": ["Ni 0.00 0.00 0.00", "Pt 1.93 1.93 0.00", "Pt 1.93 0.00 1.93", "Pt 1.93 0.00 -1.93", "Pt -1.93 1.93 0.00", "Pt -1.93 -1.93 0.00", "Pt 0.00 -1.93 -1.93", "Pt -1.93 0.00 1.93", "Pt 0.00 1.93 1.93", "Pt 0.00 -1.93 1.93", "Pt 1.93 -1.93 0.00", "Pt -1.93 0.00 -1.93", "Pt 0.00 1.93 -1.93"]}, "change_in_the_cell's_moment_μB": {"PBEsol": 2.1, "RPBE": 4.1}, "guest's_moment_μB": {"PBEsol": 0.7, "RPBE": 0.9}, "Bader_charges_and_volumes_in_PBEsol": "Ni +0.44 e and 10.2 Å³", "elastic_dipole_eV": {"PBEsol": [-6.9, -6.9, -6.9, 0.0, 0.0, 0.0], "RPBE": [-5.4, -5.4, -5.4, 0.0, 0.0, 0.0]}, "relaxation_volume_Å3": {"PBEsol": -3.8, "RPBE": -3.7}, "slopes_of_the_formation_energy": {"meV_per_%_of_biaxial_strain": {"(1 1 1)": {"PBEsol": 54, "RPBE": 40}}, "meV_per_%_of_strain_under_uniaxial_stress": {"[1 0 0]": {"PBEsol": 12, "RPBE": 9}}}, "agreement_of_the_methods": "Each of the defect's volumes and slopes has 2 methods. Of the 3 that aren't close to zero, they agree on every sign, and their range is a median 24% of the largest size.", "series_in_PBEsol": {"hydrostatic_pressure": {"volume_change_%": [-1.5, 0.0, 1.5], "pressure_GPa": [4.5, 0.0, -4.13], "defect": {"change_in_formation_energy_meV": [-108, 0, 99], "mean_distance_from_Ni_to_its_12_nearest_Pt_Å": [2.715, 2.729, 2.742]}}, "biaxial_strain_on_(1 1 1)": {"strain_%": [-2.0, -1.0, 0.0, 1.0, 2.0], "stress_GPa": [-8.05, -3.65, 0.0, 3.17, 6.1], "volume_change_per_unit_strain": 0.78, "defect": {"change_in_formation_energy_meV": [-121, -57, 0, 52, 99], "mean_distance_from_Ni_to_its_12_nearest_Pt_Å": [2.714, 2.721, 2.729, 2.736, 2.743]}}, "uniaxial_stress_along_[1 0 0]": {"strain_%": [-1.0, 0.0, 1.0], "stress_GPa": [-1.44, 0.0, 1.56], "volume_change_per_unit_strain": 0.17, "defect": {"change_in_formation_energy_meV": [-13, 0, 11], "mean_distance_from_Ni_to_its_12_nearest_Pt_Å": [2.727, 2.729, 2.73]}}}, "run_times": ["PBEsol relaxation, in the DFT code (108 atoms): 111 s on 32 vCPUs (AMD EPYC).", "PBEsol relaxation and search for lower states of the perfect supercell, in the DFT code (108 atoms): 134 s on 32 vCPUs (AMD EPYC).", "PBEsol relaxation and search for lower states, in the DFT code (108 atoms): 715 s on 32 vCPUs (Intel Xeon).", "PBEsol relaxations and searches for lower states under strain of the perfect supercell, in the DFT code, 3 runs (108 atoms): 250 to 913 s each on 32 vCPUs (AMD EPYC).", "PBEsol relaxations and searches for lower states under strain, in the DFT code, 3 runs (108 atoms): 648 to 1,272 s each on 32 vCPUs (AMD EPYC, Intel Xeon).", "r²SCAN relaxation and search for lower states of the perfect supercell, in the DFT code (108 atoms): 487 s on 32 vCPUs (Intel Xeon).", "r²SCAN relaxation and search for lower states, in the DFT code (108 atoms): 1,412 s on 32 vCPUs (Intel Xeon).", "RPBE relaxation and search for lower states of the perfect supercell, in the DFT code (108 atoms): 155 s on 32 vCPUs (AMD EPYC).", "RPBE relaxation and search for lower states, in the DFT code (108 atoms): 731 s on 32 vCPUs (AMD EPYC)."]}